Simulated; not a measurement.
{"material": "amorphous P₀.₆Ta₀.₄O₂.₅ on GaN", "family": "amorphous insulators on GaN and silicon carbide", "design": {"channel": "GaN", "host": "P", "guest": "Ta", "share": 0.4, "nitrogen": 0}, "what": "one periodic stack of amorphous P₀.₆Ta₀.₄O₂.₅ and GaN(0001), with two interfaces", "formula": "Ga120Ta12H18N120O84P18", "method": "Quenched from the melt with the learned potential PET-MAD, and partly relaxed in r²SCAN with the channel's inner planes held. The barriers use this stack's line-up, HSE06 edges for the channel, and dielectric-dependent PBE0 edges for the vibrating glass. The channel is two mirrored halves, whose backs are capped with hydrogen and face each other across a gap.", "check_against_measurements": {"summary": "Barriers for holes were compared with 18 photoemission values from three groups, mostly of simple oxides on GaN. A change of insulator within one group's values was 0.63 eV off, against 1.03 eV for predicting no change, but among the metal oxides alone it was hardly better than predicting no change. Barriers for electrons failed the same check (1.6 eV off, no better than no change), and oxynitrides, the interface's own dipole and the other properties are unchecked.", "properties": {"barrier for holes": {"bar": "missed, with an error in a change of 0.63 eV, where 0.5 was allowed and predicting no change gives 1.03", "least_change_taken_as_resolved": "0.65 eV"}}, "failed": {"barrier for electrons": "an error in a change of 1.63 eV, against a bar of 0.50 and 1.60 for predicting no change"}}, "caveats": ["The hybrid's gaps of these glasses can miss those of real films by about 2 eV either way. Silica's is 9.9 eV against a measured 8.9 (Afanas'ev and Stesmans, 2000), and MgO's barriers on GaN are 2.3 eV for holes and 0.1 for electrons, against a measured 1.2 and 2.8 (Supardan and colleagues, 2019)."], "caution": "Some of these results are doubtful; see the notes after them.", "quench_ps": 13.8, "barriers_ev": {"electrons": 2.518, "holes": 0.992}, "r2scan_gap_at_one_k_point_ev": 2.041, "largest_force_left_ev_angstrom": 0.115, "structure_from_learned_potential": {"lattice_angstrom": [[9.567, 5.524, 0.0], [-9.567, 5.524, 0.0], [0.0, 0.0, 47.209]], "sites_fractional": [["Ga", 0.0074, 0.5123, 0.5927], ["Ga", 0.1735, 0.8431, 0.5963], ["Ga", 0.0003, 0.0128, 0.5962], ["Ga", 0.1822, 0.3397, 0.5968], ["Ga", 0.3359, 0.6739, 0.5904], ["Ga", 0.3438, 0.1729, 0.5944], ["Ga", 0.5053, 0.5144, 0.5903], ["Ga", 0.6709, 0.8391, 0.5914], ["Ga", 0.5035, 0.0051, 0.592], ["Ga", 0.6713, 0.3454, 0.5962], ["Ga", 0.8348, 0.6722, 0.5956], ["Ga", 0.8274, 0.1706, 0.599], ["N", 0.1712, 0.6787, 0.5791], ["N", 0.3365, 0.0049, 0.5795], ["N", 0.1736, 0.1715, 0.5823], ["N", 0.332, 0.5044, 0.5789], ["N", 0.5036, 0.8376, 0.5789], ["N", 0.5053, 0.3446, 0.581], ["N", 0.675, 0.6761, 0.5788], ["N", 0.8368, 0.0122, 0.5808], ["N", 0.6687, 0.1778, 0.5811], ["N", 0.8379, 0.5079, 0.5805], ["N", 0.003, 0.8432, 0.5839], ["N", 0.0059, 0.3372, 0.5857], ["Ga", 0.1669, 0.6689, 0.5386], ["Ga", 0.3331, 0.9999, 0.539], ["Ga", 0.1678, 0.1671, 0.5402], ["Ga", 0.3321, 0.4995, 0.5383], ["Ga", 0.5005, 0.834, 0.5382], ["Ga", 0.5011, 0.3339, 0.5395], ["Ga", 0.6686, 0.6682, 0.5383], ["Ga", 0.8346, 0.0027, 0.5397], ["Ga", 0.6677, 0.1688, 0.5398], ["Ga", 0.833, 0.5008, 0.5395], ["Ga", 0.0006, 0.8348, 0.5408], ["Ga", 0.0005, 0.3328, 0.541], ["N", 0.0, 0.5, 0.5258], ["N", 0.1667, 0.8333, 0.5258], ["N", 0.0, 0.0, 0.5258], ["N", 0.1667, 0.3333, 0.5258], ["N", 0.3333, 0.6667, 0.5258], ["N", 0.3333, 0.1667, 0.5258], ["N", 0.5, 0.5, 0.5258], ["N", 0.6667, 0.8333, 0.5258], ["N", 0.5, 0.0, 0.5258], ["N", 0.6667, 0.3333, 0.5258], ["N", 0.8333, 0.6667, 0.5258], ["N", 0.8333, 0.1667, 0.5258], ["Ga", 0.0, 0.5, 0.4843], ["Ga", 0.1667, 0.8333, 0.4843], ["Ga", 0.0, 0.0, 0.4843], ["Ga", 0.1667, 0.3333, 0.4843], ["Ga", 0.3333, 0.6667, 0.4843], ["Ga", 0.3333, 0.1667, 0.4843], ["Ga", 0.5, 0.5, 0.4843], ["Ga", 0.6667, 0.8333, 0.4843], ["Ga", 0.5, 0.0, 0.4843], ["Ga", 0.6667, 0.3333, 0.4843], ["Ga", 0.8333, 0.6667, 0.4843], ["Ga", 0.8333, 0.1667, 0.4843], ["N", 0.1667, 0.6667, 0.4707], ["N", 0.3333, 1.0, 0.4707], ["N", 0.1667, 0.1667, 0.4707], ["N", 0.3333, 0.5, 0.4707], ["N", 0.5, 0.8333, 0.4707], ["N", 0.5, 0.3333, 0.4707], ["N", 0.6667, 0.6667, 0.4707], ["N", 0.8333, 1.0, 0.4707], ["N", 0.6667, 0.1667, 0.4707], ["N", 0.8333, 0.5, 0.4707], ["N", 0.0, 0.8333, 0.4707], ["N", 1.0, 0.3333, 0.4707], ["Ga", 0.1667, 0.6667, 0.4293], ["Ga", 0.3333, 1.0, 0.4293], ["Ga", 0.1667, 0.1667, 0.4293], ["Ga", 0.3333, 0.5, 0.4293], ["Ga", 0.5, 0.8333, 0.4293], ["Ga", 0.5, 0.3333, 0.4293], ["Ga", 0.6667, 0.6667, 0.4293], ["Ga", 0.8333, 1.0, 0.4293], ["Ga", 0.6667, 0.1667, 0.4293], ["Ga", 0.8333, 0.5, 0.4293], ["Ga", 0.0, 0.8333, 0.4293], ["Ga", 1.0, 0.3333, 0.4293], ["N", 0.0, 0.5, 0.4157], ["N", 0.1667, 0.8333, 0.4157], ["N", 0.0, 0.0, 0.4157], ["N", 0.1667, 0.3333, 0.4157], ["N", 0.3333, 0.6667, 0.4157], ["N", 0.3333, 0.1667, 0.4157], ["N", 0.5, 0.5, 0.4157], ["N", 0.6667, 0.8333, 0.4157], ["N", 0.5, 0.0, 0.4157], ["N", 0.6667, 0.3333, 0.4157], ["N", 0.8333, 0.6667, 0.4157], ["N", 0.8333, 0.1667, 0.4157], ["Ga", 0.0, 0.5, 0.3743], ["Ga", 0.1667, 0.8333, 0.3743], ["Ga", 0.0, 0.0, 0.3743], ["Ga", 0.1667, 0.3333, 0.3743], ["Ga", 0.3333, 0.6667, 0.3743], ["Ga", 0.3333, 0.1667, 0.3743], ["Ga", 0.5, 0.5, 0.3743], ["Ga", 0.6667, 0.8333, 0.3743], ["Ga", 0.5, 0.0, 0.3743], ["Ga", 0.6667, 0.3333, 0.3743], ["Ga", 0.8333, 0.6667, 0.3743], ["Ga", 0.8333, 0.1667, 0.3743], ["N", 0.1667, 0.6667, 0.3607], ["N", 0.3333, 1.0, 0.3607], ["N", 0.1667, 0.1667, 0.3607], ["N", 0.3333, 0.5, 0.3607], ["N", 0.5, 0.8333, 0.3607], ["N", 0.5, 0.3333, 0.3607], ["N", 0.6667, 0.6667, 0.3607], ["N", 0.8333, 1.0, 0.3607], ["N", 0.6667, 0.1667, 0.3607], ["N", 0.8333, 0.5, 0.3607], ["N", 0.0, 0.8333, 0.3607], ["N", 1.0, 0.3333, 0.3607], ["H", 0.3333, 1.0, 0.3391], ["H", 0.1667, 0.1667, 0.3391], ["H", 0.3333, 0.5, 0.3391], ["H", 0.5, 0.8333, 0.3391], ["H", 0.6667, 0.6667, 0.3391], ["H", 0.6667, 0.1667, 0.3391], ["H", 0.8333, 0.5, 0.3391], ["H", 0.0, 0.8333, 0.3391], ["H", 1.0, 0.3333, 0.3391], ["Ga", 0.011, 0.5069, 0.9982], ["Ga", 0.1655, 0.8314, 0.0016], ["Ga", 0.9954, 0.9922, 0.0006], ["Ga", 0.1603, 0.3218, 0.9992], ["Ga", 0.3414, 0.6614, 0.9981], ["Ga", 0.333, 0.168, 0.0009], ["Ga", 0.5011, 0.4962, 0.0048], ["Ga", 0.6679, 0.8266, 0.9985], ["Ga", 0.4953, 0.9971, 0.0016], ["Ga", 0.6611, 0.3291, 0.003], ["Ga", 0.8315, 0.661, 0.0036], ["Ga", 0.8255, 0.1699, 0.9978], ["N", 0.1771, 0.6685, 0.0136], ["N", 0.3292, 0.0004, 0.0142], ["N", 0.1609, 0.1587, 0.0139], ["N", 0.3264, 0.4893, 0.0135], ["N", 0.5037, 0.8311, 0.0124], ["N", 0.4965, 0.3278, 0.0164], ["N", 0.668, 0.6674, 0.0161], ["N", 0.8299, 0.0021, 0.0112], ["N", 0.6623, 0.1612, 0.015], ["N", 0.8371, 0.4947, 0.0129], ["N", 0.9991, 0.8301, 0.0154], ["N", 0.9985, 0.3328, 0.0111], ["Ga", 0.1686, 0.6669, 0.0547], ["Ga", 0.3327, 0.0004, 0.0553], ["Ga", 0.166, 0.1657, 0.0551], ["Ga", 0.3313, 0.4986, 0.055], ["Ga", 0.5007, 0.8325, 0.0544], ["Ga", 0.4992, 0.3319, 0.0565], ["Ga", 0.6673, 0.668, 0.0563], ["Ga", 0.8323, 0.0005, 0.0539], ["Ga", 0.6665, 0.1652, 0.0555], ["Ga", 0.8346, 0.4992, 0.055], ["Ga", 0.0006, 0.8338, 0.0559], ["Ga", 0.9997, 0.3333, 0.0539], ["N", 0.0, 0.5, 0.0686], ["N", 0.1667, 0.8333, 0.0686], ["N", 0.0, 0.0, 0.0686], ["N", 0.1667, 0.3333, 0.0686], ["N", 0.3333, 0.6667, 0.0686], ["N", 0.3333, 0.1667, 0.0686], ["N", 0.5, 0.5, 0.0686], ["N", 0.6667, 0.8333, 0.0686], ["N", 0.5, 0.0, 0.0686], ["N", 0.6667, 0.3333, 0.0686], ["N", 0.8333, 0.6667, 0.0686], ["N", 0.8333, 0.1667, 0.0686], ["Ga", 0.0, 0.5, 0.11], ["Ga", 0.1667, 0.8333, 0.11], ["Ga", 0.0, 0.0, 0.11], ["Ga", 0.1667, 0.3333, 0.11], ["Ga", 0.3333, 0.6667, 0.11], ["Ga", 0.3333, 0.1667, 0.11], ["Ga", 0.5, 0.5, 0.11], ["Ga", 0.6667, 0.8333, 0.11], ["Ga", 0.5, 0.0, 0.11], ["Ga", 0.6667, 0.3333, 0.11], ["Ga", 0.8333, 0.6667, 0.11], ["Ga", 0.8333, 0.1667, 0.11], ["N", 0.1667, 0.6667, 0.1236], ["N", 0.3333, 1.0, 0.1236], ["N", 0.1667, 0.1667, 0.1236], ["N", 0.3333, 0.5, 0.1236], ["N", 0.5, 0.8333, 0.1236], ["N", 0.5, 0.3333, 0.1236], ["N", 0.6667, 0.6667, 0.1236], ["N", 0.8333, 1.0, 0.1236], ["N", 0.6667, 0.1667, 0.1236], ["N", 0.8333, 0.5, 0.1236], ["N", 0.0, 0.8333, 0.1236], ["N", 1.0, 0.3333, 0.1236], ["Ga", 0.1667, 0.6667, 0.165], ["Ga", 0.3333, 1.0, 0.165], ["Ga", 0.1667, 0.1667, 0.165], ["Ga", 0.3333, 0.5, 0.165], ["Ga", 0.5, 0.8333, 0.165], ["Ga", 0.5, 0.3333, 0.165], ["Ga", 0.6667, 0.6667, 0.165], ["Ga", 0.8333, 1.0, 0.165], ["Ga", 0.6667, 0.1667, 0.165], ["Ga", 0.8333, 0.5, 0.165], ["Ga", 0.0, 0.8333, 0.165], ["Ga", 1.0, 0.3333, 0.165], ["N", 0.0, 0.5, 0.1786], ["N", 0.1667, 0.8333, 0.1786], ["N", 0.0, 0.0, 0.1786], ["N", 0.1667, 0.3333, 0.1786], ["N", 0.3333, 0.6667, 0.1786], ["N", 0.3333, 0.1667, 0.1786], ["N", 0.5, 0.5, 0.1786], ["N", 0.6667, 0.8333, 0.1786], ["N", 0.5, 0.0, 0.1786], ["N", 0.6667, 0.3333, 0.1786], ["N", 0.8333, 0.6667, 0.1786], ["N", 0.8333, 0.1667, 0.1786], ["Ga", 0.0, 0.5, 0.2201], ["Ga", 0.1667, 0.8333, 0.2201], ["Ga", 0.0, 0.0, 0.2201], ["Ga", 0.1667, 0.3333, 0.2201], ["Ga", 0.3333, 0.6667, 0.2201], ["Ga", 0.3333, 0.1667, 0.2201], ["Ga", 0.5, 0.5, 0.2201], ["Ga", 0.6667, 0.8333, 0.2201], ["Ga", 0.5, 0.0, 0.2201], ["Ga", 0.6667, 0.3333, 0.2201], ["Ga", 0.8333, 0.6667, 0.2201], ["Ga", 0.8333, 0.1667, 0.2201], ["N", 0.1667, 0.6667, 0.2336], ["N", 0.3333, 1.0, 0.2336], ["N", 0.1667, 0.1667, 0.2336], ["N", 0.3333, 0.5, 0.2336], ["N", 0.5, 0.8333, 0.2336], ["N", 0.5, 0.3333, 0.2336], ["N", 0.6667, 0.6667, 0.2336], ["N", 0.8333, 1.0, 0.2336], ["N", 0.6667, 0.1667, 0.2336], ["N", 0.8333, 0.5, 0.2336], ["N", 0.0, 0.8333, 0.2336], ["N", 1.0, 0.3333, 0.2336], ["H", 0.3333, 1.0, 0.2552], ["H", 0.1667, 0.1667, 0.2552], ["H", 0.3333, 0.5, 0.2552], ["H", 0.5, 0.8333, 0.2552], ["H", 0.6667, 0.6667, 0.2552], ["H", 0.6667, 0.1667, 0.2552], ["H", 0.8333, 0.5, 0.2552], ["H", 0.0, 0.8333, 0.2552], ["H", 1.0, 0.3333, 0.2552], ["O", 0.0941, 0.1844, 0.6819], ["O", 0.3565, 0.0572, 0.7349], ["O", 0.7444, 0.1476, 0.6349], ["O", 0.8896, 0.7395, 0.8225], ["O", 0.2354, 0.1714, 0.7585], ["P", 0.3129, 0.6596, 0.6601], ["O", 0.9356, 0.0621, 0.7792], ["O", 0.5023, 0.2468, 0.7665], ["O", 0.0856, 0.5601, 0.9608], ["O", 0.3511, 0.1473, 0.685], ["O", 0.8176, 0.3111, 0.76], ["O", 0.6671, 0.854, 0.6875], ["O", 0.7558, 0.6881, 0.692], ["O", 0.6195, 0.4909, 0.7949], ["O", 0.5008, 0.5812, 0.6266], ["O", 0.4724, 0.8814, 0.8885], ["Ta", 0.8422, 0.3712, 0.8502], ["Ta", 0.6341, 0.9607, 0.6562], ["O", 0.9826, 0.9752, 0.871], ["O", 0.8532, 0.6696, 0.8731], ["O", 0.4422, 0.9756, 0.9644], ["O", 0.1285, 0.0072, 0.7149], ["O", 0.3246, 0.2005, 0.962], ["Ta", 0.6882, 0.3708, 0.7778], ["O", 0.972, 0.2115, 0.739], ["Ta", 0.0311, 0.0598, 0.745], ["O", 0.5925, 0.9115, 0.9314], ["O", 0.9754, 0.2027, 0.8911], ["P", 0.5824, 0.8504, 0.9013], ["O", 0.2329, 0.3913, 0.878], ["P", 0.2478, 0.2534, 0.9433], ["O", 0.2674, 0.9071, 0.691], ["O", 0.9941, 0.0932, 0.6321], ["O", 0.7206, 0.9275, 0.8854], ["O", 0.5526, 0.5004, 0.9685], ["O", 0.9285, 0.5999, 0.6743], ["O", 0.2414, 0.0924, 0.8658], ["P", 0.9741, 0.0878, 0.6648], ["O", 0.281, 0.3532, 0.6334], ["O", 0.7318, 0.1516, 0.7182], ["O", 0.8474, 0.6737, 0.9647], ["O", 0.3142, 0.0277, 0.7889], ["O", 0.7012, 0.3726, 0.6878], ["P", 0.846, 0.8005, 0.9506], ["O", 0.2, 0.1556, 0.9162], ["O", 0.2934, 0.6466, 0.6287], ["O", 0.9584, 0.9424, 0.9622], ["O", 0.0227, 0.4141, 0.8636], ["O", 0.4042, 0.1675, 0.6307], ["Ta", 0.9073, 0.8973, 0.7975], ["O", 0.9254, 0.3734, 0.7102], ["O", 0.8574, 0.7793, 0.9196], ["Ta", 0.372, 0.0216, 0.6545], ["O", 0.1312, 0.2573, 0.9602], ["Ta", 0.4383, 0.9552, 0.9261], ["O", 0.0382, 0.2175, 0.8429], ["O", 0.0935, 0.8348, 0.8563], ["O", 0.1641, 0.6127, 0.6733], ["O", 0.4107, 0.6444, 0.963], ["O", 0.6963, 0.3969, 0.634], ["O", 0.9424, 0.3891, 0.6577], ["P", 0.7047, 0.2595, 0.9446], ["O", 0.1315, 0.8089, 0.963], ["O", 0.6991, 0.7832, 0.9594], ["O", 0.8415, 0.0975, 0.6735], ["O", 0.6389, 0.5339, 0.9182], ["O", 0.4481, 0.2755, 0.8933], ["O", 0.3188, 0.0191, 0.9086], ["O", 0.4232, 0.7983, 0.6712], ["O", 0.7598, 0.54, 0.7554], ["P", 0.0124, 0.5487, 0.6584], ["O", 0.8161, 0.9532, 0.8269], ["P", 0.4075, 0.472, 0.6484], ["O", 0.4815, 0.9594, 0.6303], ["O", 0.5436, 0.5746, 0.7498], ["P", 0.3424, 0.1203, 0.7648], ["P", 0.8678, 0.2616, 0.7334], ["O", 0.5357, 0.6964, 0.9047], ["Ta", 0.8098, 0.5643, 0.9091], ["O", 0.8004, 0.4054, 0.932], ["P", 0.0855, 0.3147, 0.8702], ["P", 0.2704, 0.0299, 0.7065], ["Ta", 0.7679, 0.2547, 0.6804], ["P", 0.947, 0.7, 0.8474], ["O", 0.9694, 0.5806, 0.84], ["O", 0.7487, 0.3547, 0.8142], ["O", 0.0322, 0.599, 0.6279], ["Ta", 0.5017, 0.5769, 0.9396], ["O", 0.9144, 0.9228, 0.6713], ["O", 0.5069, 0.4451, 0.6662], ["O", 0.6106, 0.2766, 0.9663], ["O", 0.0139, 0.6561, 0.9201], ["O", 0.2135, 0.8931, 0.6344], ["O", 0.3406, 0.4009, 0.9313], ["P", 0.6559, 0.5926, 0.7686], ["Ta", 0.8614, 0.0631, 0.8595], ["O", 0.792, 0.6641, 0.6336], ["O", 0.8609, 0.9179, 0.7225], ["P", 0.124, 0.694, 0.9433], ["O", 0.6057, 0.1533, 0.9227], ["O", 0.2696, 0.7588, 0.9295], ["Ta", 0.7212, 0.5299, 0.6621], ["O", 0.0877, 0.0044, 0.8221], ["O", 0.02, 0.9065, 0.7655], ["O", 0.7656, 0.4168, 0.8794], ["O", 0.7455, 0.7452, 0.7799], ["O", 0.7968, 0.2098, 0.96], ["P", 0.098, 0.9813, 0.8531], ["O", 0.7741, 0.1768, 0.8532], ["P", 0.3161, 0.147, 0.8959], ["O", 0.3491, 0.544, 0.6699], ["O", 0.6733, 0.8674, 0.6295], ["O", 0.5753, 0.0903, 0.6752], ["P", 0.7955, 0.8405, 0.6945]]}, "structure_after_r2scan": {"lattice_angstrom": [[9.567, 5.524, 0.0], [-9.567, 5.524, 0.0], [0.0, 0.0, 47.209]], "sites_fractional": [["Ga", 0.0061, 0.5091, 0.5925], ["Ga", 0.1716, 0.8386, 0.596], ["Ga", 0.0011, 0.0087, 0.5972], ["Ga", 0.1808, 0.3368, 0.5963], ["Ga", 0.3346, 0.6695, 0.5905], ["Ga", 0.3423, 0.1692, 0.595], ["Ga", 0.504, 0.5104, 0.5906], ["Ga", 0.67, 0.836, 0.5911], ["Ga", 0.5007, 0.9994, 0.5922], ["Ga", 0.6689, 0.3397, 0.5951], ["Ga", 0.8323, 0.6661, 0.596], ["Ga", 0.8242, 0.1673, 0.5995], ["N", 0.1708, 0.6754, 0.579], ["N", 0.3353, 0.0019, 0.5795], ["N", 0.1714, 0.1673, 0.5825], ["N", 0.332, 0.5011, 0.5787], ["N", 0.5022, 0.8334, 0.5787], ["N", 0.5027, 0.3404, 0.5809], ["N", 0.6733, 0.6723, 0.579], ["N", 0.8381, 0.0102, 0.5818], ["N", 0.6665, 0.1718, 0.581], ["N", 0.8365, 0.5039, 0.5802], ["N", 0.0005, 0.8386, 0.5841], ["N", 0.004, 0.3339, 0.5856], ["Ga", 0.167, 0.6688, 0.5386], ["Ga", 0.3331, 0.9998, 0.5392], ["Ga", 0.1674, 0.1663, 0.5404], ["Ga", 0.3323, 0.4993, 0.5383], ["Ga", 0.5001, 0.8335, 0.5382], ["Ga", 0.5004, 0.3333, 0.5395], ["Ga", 0.6684, 0.6676, 0.5385], ["Ga", 0.8353, 0.0029, 0.5401], ["Ga", 0.6673, 0.1679, 0.5398], ["Ga", 0.833, 0.5007, 0.5394], ["Ga", 1.0, 0.8342, 0.541], ["Ga", 0.0001, 0.3323, 0.5411], ["N", 0.0, 0.5, 0.5258], ["N", 0.1667, 0.8333, 0.5258], ["N", 0.0, 0.0, 0.5258], ["N", 0.1667, 0.3333, 0.5258], ["N", 0.3333, 0.6667, 0.5258], ["N", 0.3333, 0.1667, 0.5258], ["N", 0.5, 0.5, 0.5258], ["N", 0.6667, 0.8333, 0.5258], ["N", 0.5, 0.0, 0.5258], ["N", 0.6667, 0.3333, 0.5258], ["N", 0.8333, 0.6667, 0.5258], ["N", 0.8333, 0.1667, 0.5258], ["Ga", 0.0, 0.5, 0.4843], ["Ga", 0.1667, 0.8333, 0.4843], ["Ga", 0.0, 0.0, 0.4843], ["Ga", 0.1667, 0.3333, 0.4843], ["Ga", 0.3333, 0.6667, 0.4843], ["Ga", 0.3333, 0.1667, 0.4843], ["Ga", 0.5, 0.5, 0.4843], ["Ga", 0.6667, 0.8333, 0.4843], ["Ga", 0.5, 0.0, 0.4843], ["Ga", 0.6667, 0.3333, 0.4843], ["Ga", 0.8333, 0.6667, 0.4843], ["Ga", 0.8333, 0.1667, 0.4843], ["N", 0.1667, 0.6667, 0.4707], ["N", 0.3333, 1.0, 0.4707], ["N", 0.1667, 0.1667, 0.4707], ["N", 0.3333, 0.5, 0.4707], ["N", 0.5, 0.8333, 0.4707], ["N", 0.5, 0.3333, 0.4707], ["N", 0.6667, 0.6667, 0.4707], ["N", 0.8333, 1.0, 0.4707], ["N", 0.6667, 0.1667, 0.4707], ["N", 0.8333, 0.5, 0.4707], ["N", 0.0, 0.8333, 0.4707], ["N", 1.0, 0.3333, 0.4707], ["Ga", 0.1667, 0.6667, 0.4293], ["Ga", 0.3333, 1.0, 0.4293], ["Ga", 0.1667, 0.1667, 0.4293], ["Ga", 0.3333, 0.5, 0.4293], ["Ga", 0.5, 0.8333, 0.4293], ["Ga", 0.5, 0.3333, 0.4293], ["Ga", 0.6667, 0.6667, 0.4293], ["Ga", 0.8333, 1.0, 0.4293], ["Ga", 0.6667, 0.1667, 0.4293], ["Ga", 0.8333, 0.5, 0.4293], ["Ga", 0.0, 0.8333, 0.4293], ["Ga", 1.0, 0.3333, 0.4293], ["N", 0.0, 0.5, 0.4157], ["N", 0.1667, 0.8333, 0.4157], ["N", 0.0, 0.0, 0.4157], ["N", 0.1667, 0.3333, 0.4157], ["N", 0.3333, 0.6667, 0.4157], ["N", 0.3333, 0.1667, 0.4157], ["N", 0.5, 0.5, 0.4157], ["N", 0.6667, 0.8333, 0.4157], ["N", 0.5, 0.0, 0.4157], ["N", 0.6667, 0.3333, 0.4157], ["N", 0.8333, 0.6667, 0.4157], ["N", 0.8333, 0.1667, 0.4157], ["Ga", 0.0, 0.5, 0.3743], ["Ga", 0.1667, 0.8333, 0.3743], ["Ga", 0.0, 0.0, 0.3743], ["Ga", 0.1667, 0.3333, 0.3743], ["Ga", 0.3333, 0.6667, 0.3743], ["Ga", 0.3333, 0.1667, 0.3743], ["Ga", 0.5, 0.5, 0.3743], ["Ga", 0.6667, 0.8333, 0.3743], ["Ga", 0.5, 0.0, 0.3743], ["Ga", 0.6667, 0.3333, 0.3743], ["Ga", 0.8333, 0.6667, 0.3743], ["Ga", 0.8333, 0.1667, 0.3743], ["N", 0.1667, 0.6667, 0.3607], ["N", 0.3333, 1.0, 0.3607], ["N", 0.1667, 0.1667, 0.3607], ["N", 0.3333, 0.5, 0.3607], ["N", 0.5, 0.8333, 0.3607], ["N", 0.5, 0.3333, 0.3607], ["N", 0.6667, 0.6667, 0.3607], ["N", 0.8333, 1.0, 0.3607], ["N", 0.6667, 0.1667, 0.3607], ["N", 0.8333, 0.5, 0.3607], ["N", 0.0, 0.8333, 0.3607], ["N", 1.0, 0.3333, 0.3607], ["H", 0.3333, 1.0, 0.3391], ["H", 0.1667, 0.1667, 0.3391], ["H", 0.3333, 0.5, 0.3391], ["H", 0.5, 0.8333, 0.3391], ["H", 0.6667, 0.6667, 0.3391], ["H", 0.6667, 0.1667, 0.3391], ["H", 0.8333, 0.5, 0.3391], ["H", 0.0, 0.8333, 0.3391], ["H", 1.0, 0.3333, 0.3391], ["Ga", 0.0102, 0.5067, 0.9978], ["Ga", 0.1646, 0.8308, 0.0009], ["Ga", 0.9941, 0.9916, 0.9999], ["Ga", 0.1596, 0.3213, 0.9989], ["Ga", 0.3404, 0.6606, 0.9977], ["Ga", 0.3323, 0.1678, 0.0004], ["Ga", 0.5009, 0.4959, 0.0043], ["Ga", 0.6675, 0.8263, 0.9983], ["Ga", 0.4942, 0.9955, 0.0008], ["Ga", 0.6603, 0.3281, 0.0024], ["Ga", 0.8313, 0.6609, 0.0031], ["Ga", 0.8244, 0.1695, 0.9972], ["N", 0.1764, 0.6683, 0.0132], ["N", 0.3288, 1.0, 0.0136], ["N", 0.1602, 0.1581, 0.0136], ["N", 0.3262, 0.4889, 0.0133], ["N", 0.5029, 0.8298, 0.0123], ["N", 0.4962, 0.3273, 0.016], ["N", 0.6677, 0.6668, 0.0158], ["N", 0.8294, 0.0022, 0.0111], ["N", 0.6612, 0.1602, 0.0146], ["N", 0.8364, 0.4943, 0.0127], ["N", 0.9987, 0.83, 0.0151], ["N", 0.9978, 0.3325, 0.0108], ["Ga", 0.1686, 0.6671, 0.0545], ["Ga", 0.3326, 0.0004, 0.0549], ["Ga", 0.1659, 0.1655, 0.0548], ["Ga", 0.3312, 0.4986, 0.0548], ["Ga", 0.5006, 0.8324, 0.0542], ["Ga", 0.4991, 0.3318, 0.0563], ["Ga", 0.6672, 0.6679, 0.0561], ["Ga", 0.8322, 0.0005, 0.0537], ["Ga", 0.6662, 0.165, 0.0552], ["Ga", 0.8344, 0.4991, 0.0548], ["Ga", 0.0006, 0.8338, 0.0556], ["Ga", 0.9995, 0.3332, 0.0537], ["N", 0.0, 0.5, 0.0686], ["N", 0.1667, 0.8333, 0.0686], ["N", 0.0, 0.0, 0.0686], ["N", 0.1667, 0.3333, 0.0686], ["N", 0.3333, 0.6667, 0.0686], ["N", 0.3333, 0.1667, 0.0686], ["N", 0.5, 0.5, 0.0686], ["N", 0.6667, 0.8333, 0.0686], ["N", 0.5, 0.0, 0.0686], ["N", 0.6667, 0.3333, 0.0686], ["N", 0.8333, 0.6667, 0.0686], ["N", 0.8333, 0.1667, 0.0686], ["Ga", 0.0, 0.5, 0.11], ["Ga", 0.1667, 0.8333, 0.11], ["Ga", 0.0, 0.0, 0.11], ["Ga", 0.1667, 0.3333, 0.11], ["Ga", 0.3333, 0.6667, 0.11], ["Ga", 0.3333, 0.1667, 0.11], ["Ga", 0.5, 0.5, 0.11], ["Ga", 0.6667, 0.8333, 0.11], ["Ga", 0.5, 0.0, 0.11], ["Ga", 0.6667, 0.3333, 0.11], ["Ga", 0.8333, 0.6667, 0.11], ["Ga", 0.8333, 0.1667, 0.11], ["N", 0.1667, 0.6667, 0.1236], ["N", 0.3333, 1.0, 0.1236], ["N", 0.1667, 0.1667, 0.1236], ["N", 0.3333, 0.5, 0.1236], ["N", 0.5, 0.8333, 0.1236], ["N", 0.5, 0.3333, 0.1236], ["N", 0.6667, 0.6667, 0.1236], ["N", 0.8333, 1.0, 0.1236], ["N", 0.6667, 0.1667, 0.1236], ["N", 0.8333, 0.5, 0.1236], ["N", 0.0, 0.8333, 0.1236], ["N", 1.0, 0.3333, 0.1236], ["Ga", 0.1667, 0.6667, 0.165], ["Ga", 0.3333, 1.0, 0.165], ["Ga", 0.1667, 0.1667, 0.165], ["Ga", 0.3333, 0.5, 0.165], ["Ga", 0.5, 0.8333, 0.165], ["Ga", 0.5, 0.3333, 0.165], ["Ga", 0.6667, 0.6667, 0.165], ["Ga", 0.8333, 1.0, 0.165], ["Ga", 0.6667, 0.1667, 0.165], ["Ga", 0.8333, 0.5, 0.165], ["Ga", 0.0, 0.8333, 0.165], ["Ga", 1.0, 0.3333, 0.165], ["N", 0.0, 0.5, 0.1786], ["N", 0.1667, 0.8333, 0.1786], ["N", 0.0, 0.0, 0.1786], ["N", 0.1667, 0.3333, 0.1786], ["N", 0.3333, 0.6667, 0.1786], ["N", 0.3333, 0.1667, 0.1786], ["N", 0.5, 0.5, 0.1786], ["N", 0.6667, 0.8333, 0.1786], ["N", 0.5, 0.0, 0.1786], ["N", 0.6667, 0.3333, 0.1786], ["N", 0.8333, 0.6667, 0.1786], ["N", 0.8333, 0.1667, 0.1786], ["Ga", 0.0, 0.5, 0.2201], ["Ga", 0.1667, 0.8333, 0.2201], ["Ga", 0.0, 0.0, 0.2201], ["Ga", 0.1667, 0.3333, 0.2201], ["Ga", 0.3333, 0.6667, 0.2201], ["Ga", 0.3333, 0.1667, 0.2201], ["Ga", 0.5, 0.5, 0.2201], ["Ga", 0.6667, 0.8333, 0.2201], ["Ga", 0.5, 0.0, 0.2201], ["Ga", 0.6667, 0.3333, 0.2201], ["Ga", 0.8333, 0.6667, 0.2201], ["Ga", 0.8333, 0.1667, 0.2201], ["N", 0.1667, 0.6667, 0.2336], ["N", 0.3333, 1.0, 0.2336], ["N", 0.1667, 0.1667, 0.2336], ["N", 0.3333, 0.5, 0.2336], ["N", 0.5, 0.8333, 0.2336], ["N", 0.5, 0.3333, 0.2336], ["N", 0.6667, 0.6667, 0.2336], ["N", 0.8333, 1.0, 0.2336], ["N", 0.6667, 0.1667, 0.2336], ["N", 0.8333, 0.5, 0.2336], ["N", 0.0, 0.8333, 0.2336], ["N", 1.0, 0.3333, 0.2336], ["H", 0.3333, 1.0, 0.2552], ["H", 0.1667, 0.1667, 0.2552], ["H", 0.3333, 0.5, 0.2552], ["H", 0.5, 0.8333, 0.2552], ["H", 0.6667, 0.6667, 0.2552], ["H", 0.6667, 0.1667, 0.2552], ["H", 0.8333, 0.5, 0.2552], ["H", 0.0, 0.8333, 0.2552], ["H", 1.0, 0.3333, 0.2552], ["O", 0.061, 0.124, 0.6904], ["O", 0.3427, 0.0239, 0.7348], ["O", 0.7394, 0.1379, 0.6357], ["O", 0.876, 0.7363, 0.8214], ["O", 0.2364, 0.1674, 0.7491], ["P", 0.3029, 0.6369, 0.6596], ["O", 0.9115, 0.036, 0.7707], ["O", 0.5045, 0.2436, 0.7574], ["O", 0.0785, 0.5585, 0.9602], ["O", 0.3274, 0.1141, 0.6856], ["O", 0.8182, 0.3078, 0.7554], ["O", 0.6505, 0.8225, 0.6872], ["O", 0.7367, 0.6539, 0.6922], ["O", 0.6113, 0.4805, 0.7885], ["O", 0.4956, 0.5659, 0.6277], ["O", 0.4579, 0.8718, 0.8874], ["Ta", 0.8295, 0.3657, 0.8475], ["Ta", 0.6211, 0.9356, 0.6572], ["O", 0.9665, 0.966, 0.8686], ["O", 0.8431, 0.6654, 0.8721], ["O", 0.4408, 0.968, 0.9636], ["O", 0.1068, 0.9458, 0.7141], ["O", 0.3227, 0.1995, 0.9614], ["Ta", 0.6862, 0.3628, 0.7733], ["O", 0.9808, 0.2134, 0.7366], ["Ta", 0.0289, 0.0476, 0.7388], ["O", 0.5917, 0.9107, 0.9286], ["O", 0.9554, 0.1918, 0.8887], ["P", 0.5723, 0.8435, 0.8989], ["O", 0.2145, 0.3811, 0.8779], ["P", 0.2444, 0.2512, 0.9428], ["O", 0.2698, 0.8788, 0.69], ["O", 0.0083, 0.0745, 0.636], ["O", 0.7023, 0.9141, 0.8806], ["O", 0.5448, 0.4973, 0.9677], ["O", 0.9188, 0.5792, 0.6739], ["O", 0.2271, 0.0836, 0.8656], ["P", 0.9593, 0.0476, 0.6671], ["O", 0.2738, 0.3379, 0.6327], ["O", 0.7368, 0.1383, 0.7155], ["O", 0.8425, 0.6721, 0.9644], ["O", 0.3199, 0.0597, 0.7881], ["O", 0.6923, 0.3479, 0.6857], ["P", 0.8409, 0.7983, 0.9501], ["O", 0.1926, 0.1516, 0.916], ["O", 0.2826, 0.6216, 0.6281], ["O", 0.9536, 0.9404, 0.9618], ["O", 0.008, 0.4051, 0.8609], ["O", 0.3993, 0.1558, 0.6311], ["Ta", 0.91, 0.8956, 0.7939], ["O", 0.9254, 0.359, 0.7055], ["O", 0.8504, 0.7771, 0.9191], ["Ta", 0.3673, 0.0079, 0.6544], ["O", 0.1294, 0.2567, 0.9599], ["Ta", 0.4336, 0.9513, 0.925], ["O", 0.0294, 0.211, 0.8412], ["O", 0.0818, 0.8282, 0.8545], ["O", 0.1555, 0.5942, 0.6727], ["O", 0.4031, 0.6421, 0.962], ["O", 0.6874, 0.3783, 0.6329], ["O", 0.9382, 0.3754, 0.654], ["P", 0.7007, 0.2562, 0.9438], ["O", 0.1265, 0.8075, 0.9625], ["O", 0.6942, 0.782, 0.9591], ["O", 0.8298, 0.066, 0.672], ["O", 0.6333, 0.5303, 0.9176], ["O", 0.4364, 0.2721, 0.8914], ["O", 0.3146, 0.0177, 0.9081], ["O", 0.4162, 0.7754, 0.6698], ["O", 0.7688, 0.5351, 0.7517], ["P", 0.0056, 0.5341, 0.6573], ["O", 0.8165, 0.9598, 0.8221], ["P", 0.3996, 0.4528, 0.6486], ["O", 0.476, 0.9444, 0.6298], ["O", 0.5623, 0.5814, 0.7426], ["P", 0.3436, 0.1223, 0.7602], ["P", 0.8716, 0.254, 0.7303], ["O", 0.5255, 0.6897, 0.9034], ["Ta", 0.8024, 0.5582, 0.9077], ["O", 0.7961, 0.3996, 0.9303], ["P", 0.0691, 0.3051, 0.8688], ["P", 0.255, 0.9892, 0.7064], ["Ta", 0.7654, 0.2361, 0.6774], ["P", 0.9337, 0.6946, 0.8458], ["O", 0.9559, 0.5755, 0.838], ["O", 0.7433, 0.3487, 0.81], ["O", 0.0296, 0.5945, 0.6276], ["Ta", 0.4951, 0.5747, 0.9388], ["O", 0.8919, 0.8823, 0.6702], ["O", 0.4941, 0.4191, 0.6661], ["O", 0.61, 0.2775, 0.9657], ["O", 0.0066, 0.6539, 0.9195], ["O", 0.2096, 0.8817, 0.634], ["O", 0.3363, 0.3977, 0.9303], ["P", 0.6642, 0.5897, 0.7632], ["Ta", 0.8471, 0.0565, 0.8557], ["O", 0.7812, 0.6433, 0.6336], ["O", 0.8476, 0.8869, 0.7215], ["P", 0.117, 0.692, 0.9426], ["O", 0.5994, 0.1501, 0.9221], ["O", 0.2619, 0.7562, 0.9286], ["Ta", 0.7105, 0.507, 0.6618], ["O", 0.0829, 0.0019, 0.8205], ["O", 0.0365, 0.9138, 0.7649], ["O", 0.7554, 0.4115, 0.8775], ["O", 0.7542, 0.7381, 0.776], ["O", 0.792, 0.2058, 0.9592], ["P", 0.0854, 0.9745, 0.8517], ["O", 0.7607, 0.1705, 0.8497], ["P", 0.3067, 0.1421, 0.8951], ["O", 0.3371, 0.521, 0.6701], ["O", 0.6675, 0.8541, 0.6293], ["O", 0.5674, 0.068, 0.675], ["P", 0.7764, 0.8057, 0.6946]]}, "definitions": "The barrier for holes is the channel's valence edge less the insulator's, and that for electrons is the insulator's conduction edge less the channel's. By our own rule, the glass's valence edge passes over one filled level for every 20 anions, which in oxides usually puts it 0.2 to 0.7 eV under the highest, and with nitrogen can put it further. Its conduction edge passes over up to as many empty levels that are spread over fewer than ten atoms.", "notes_on_the_results": {"known_limit": "Against 12 measured cases on GaN and SiC, ten of this method's conduction edges were within about 0.8 eV, as often high as low. MgO's was about 3 eV too low, and that of an oxide of Al and Ti 1.5 eV too high. So a change in the barrier for electrons between insulators was no better than predicting none. "}, "run_times": ["r²SCAN and HSE06 on the channel's crystal (4 atoms): 11 s on 16 vCPUs (Intel Xeon).", "melt, quench and vibrations of the glass with PET-MAD, 6 runs (105 atoms): 1,530 to 1,684 s each on 4 vCPUs (AMD EPYC).", "r²SCAN relaxation of the glass in the DFT code, 6 runs (105 atoms): 184 to 747 s each on 16 vCPUs (AMD EPYC).", "levels of the glass in the DFT code, once with HSE06 and twice with dielectric-dependent PBE0, 6 runs (105 atoms): 225 to 333 s each on 16 vCPUs (AMD EPYC).", "melt and quench of the insulator on the channel with PET-MAD, 10 runs (282 atoms): 1,010 to 1,637 s each on 16 vCPUs (AMD EPYC, Intel Xeon).", "r²SCAN relaxation of the stack in the DFT code, 10 runs (372 atoms): 543 to 917 s each on 16 vCPUs (AMD EPYC)."]}